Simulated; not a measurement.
{"formula": "CuMn2O4", "space_group": "I4_1/amd", "property": "relaxed structure and formation energy", "method": {"name": "r²SCAN+U (U = 1.7 eV on Mn)", "program": "dft", "known_error": "On oxides and halides with a U in our tests, it missed measured formation enthalpies by 0.03 eV per atom and volumes by 1% on average. Its competing phases and elements may have used any of our builds. Put on one zero, their energies agreed within 0.13 meV per atom in nine of ten, but about one magnetic run in fifty ended in another state."}, "notes": ["A learned potential took the relaxation's first steps, and DFT finished it. No distortion of lower symmetry was looked for, except any that an order of spins or orbitals brings, so the crystal may be unstable against one.", "The hull is built from a list of measured and predicted phases of these elements, in the same method. Most of those were relaxed by a learned potential and then loosely by DFT, which in a few left the potential's cell as it was.", "The energies of the metals with a U, and of O₂, F₂ and Cl₂, each have a shift that is fitted to measured formation enthalpies.", "The states at the Fermi level are averaged over about 0.1 eV.", "The formation energy is relative to fcc Cu, Mn's fitted energy and O₂'s fitted energy.", "r²SCAN binds monovalent Cu in oxides too weakly against divalent Cu and the metal, by about 0.1 eV for each Cu atom in our test against measurement. So it makes Cu₂O unstable against CuO and Cu, though the real one is stable.", "r²SCAN+U can choose the wrong magnetic order, or give one to a crystal that really has none.", "With a U, an order of the d orbitals can distort a crystal far more than it really does."], "caution": "Some of these results are doubtful; see the notes after them.", "structure": {"origin_choice": 2, "cell": {"a": 5.797, "c": 8.796}, "sites": [["Cu", "4a", 0, 0.75, 0.125], ["Mn", "8d", 0, 0, 0.5], ["O", "16h", 0, 0.0261, 0.2574]], "relaxed_in": "r²SCAN+U (U = 1.7 eV on Mn)", "before_relaxation": {"source": "a calculated one from the Materials Project", "space_group": "Fd-3m", "origin_choice": 2, "cell": {"a": 8.518}, "sites": [["Cu", "8a", 0.125, 0.125, 0.125], ["Mn", "16d", 0.5, 0.5, 0.5], ["O", "32e", 0.261, 0.261, 0.261]]}}, "values": {"formation_energy_eV_per_atom": -1.649, "energy_above_hull_meV_per_atom": 33, "band_gap_eV": 0.0, "states_at_fermi_level_per_eV_per_atom": 0.31, "unenhanced_sommerfeld_coefficient_mJ_per_K2_per_mol_of_atoms": 0.73, "density_g_per_cm3": 5.34, "volume_Å3_per_atom": 10.56, "magnetic_order": "ferrimagnetic", "kind_of_order_is_decided_in_this_method": false, "net_moment_μB_per_formula_unit": 7.0, "dimensions_of_bonding": 3, "is_polar": false, "nearest_neighbours_Å": {"Mn–O": 1.95, "Cu–O": 1.98}, "neighbours": {"Cu": "4 O at 1.98 Å [CuO₄ tetrahedron]", "Mn": "6 O (4 at 1.95 and 2 at 2.14 Å) [MnO₆ octahedron, angles 84 to 96°]", "O": "3 Mn (2 at 1.95 and 1 at 2.14 Å) and 1 Cu at 1.98 Å"}, "shortest_distances_of_other_pairs_Å": {"Mn–Mn": 2.9, "Cu–Mn": 3.42, "Cu–Cu": 3.64}, "lowest_mixture_of_other_formulas": [{"formula": "Mn2O3", "space_group": "Pbca", "share_of_atoms": 0.714, "formation_energy_eV_per_atom": -2.018, "structure_is_from": "the Materials Project"}, {"formula": "CuO", "space_group": "C2/c", "share_of_atoms": 0.286, "formation_energy_eV_per_atom": -0.845, "structure_is_from": "the Materials Project"}], "energy_above_that_mixture_meV_per_atom": 33}, "measured": ["Measured on Mn2CuO4 (Fd-3m): density 5.01 g/cm³.", "Measured on CuMn2O4 (Fd-3m): density 5.27 g/cm³.", "Measured on Mn2CuO4 (Fd-3m): volume 10.25 Å³/atom (diffraction)."], "notes_on_the_results": {"notes": ["The crystal's relaxation began in space group Fd-3m with 14 atoms in the primitive cell, and didn't keep that symmetry.", "Through its 4 O, Cu shares corners with 12 Mn. Through its 6 O, Mn shares edges with 6 Mn, and corners with 6 Cu.", "Another structure of this formula, one from the Materials Project in space group Imma, lies 4 meV per atom below the crystal, which counts as a tie, and has nearly the same volume.", "The starting structure's symmetry leaves electrons in a partly filled degenerate level, so strains that split it were tried too, and led to this state.", "Occupations of the d shells' natural orbitals, out of 1 for each spin, with U = 1.7 eV on Mn: Mn, majority 0.99 × 3, 0.89, 0.53 and minority 0.25, 0.17, 0.08, 0.07, 0.06.", "The electrons with a U may settle in several states, and this is the lowest that a search found in this cell. The orbitals with a U have less symmetry than the starting structure, and the atoms were free to follow.", "The crystal comes out as a metal with its U, which suits insulators: a U favours moments, and an order of charges or orbitals that would open a gap can be missed."]}, "run_times": {"relaxation_and_ground_state": ["r²SCAN+U single point, 6 runs (14 atoms, spin-polarised): from 10 s (4×4×4 k-mesh) to 40 s (192 k-points, light settings) on 4 vCPUs (AMD EPYC), summing to 2.6 min.", "r²SCAN+U search for the lowest filling of the orbitals, 3 runs (14 atoms, 16 k-points, spin-polarised, light settings): 5 to 7 s each on 4 vCPUs (AMD EPYC), summing to 18 s.", "r²SCAN+U single point, 30 runs (14 atoms, spin-polarised): from 7 s (75 k-points) to 30 s (5×5×5 k-mesh, light settings) on 4 vCPUs (AMD EPYC), summing to 7.9 min.", "r²SCAN+U single point, 16 runs (spin-polarised): from 7 s (14 atoms, 192 k-points, light settings) to 46 s (28 atoms, 294 k-points) on 16 vCPUs (AMD EPYC), summing to 5.8 min.", "r²SCAN+U relaxation, 8 runs (spin-polarised): from 11 s (14 atoms, 7×7×7 k-mesh, 5 steps) to 67 s (28 atoms, 150 k-points, 7 steps) on 16 vCPUs (AMD EPYC), summing to 4.6 min.", "r²SCAN+U single point with band energies, 2 runs (14 atoms, 600 k-points, spin-polarised): 12 s (bands at 3 k-points) and 18 s (bands at 153 k-points) on 16 vCPUs (AMD EPYC).", "Together these used 3.6 vCPU-hours."]}}